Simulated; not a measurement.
{"formula": "ScPd5Al2", "space_group": "I4/mmm", "property": "orbital make-up of the electronic states", "method": {"name": "r²SCAN, with Löwdin's projections of the states", "program": "our DFT code", "known_error": "In our tests on 61 crystals, our DFT code and VASP agreed within 0.05 eV on a centre and 1 point on a share nine times in ten, but another choice of orbitals often changes a share by 10 to 60% of itself, and typically moves a centre by 0.1 eV, or by 0.3 for an early metal's d and 0.7 for a metal's p."}, "notes": ["Our DFT code projects the states on free atoms' orbitals, made orthogonal by Löwdin's method, and our own script averages over energy, so counts and shares are approximate.", "A shell's centre is the mean energy of the middle 80% of its filled states, over all its element's atoms, and its marks are the means around their 10% and 90% points. Its count includes its share of the bonds, so a formally empty shell has one too.", "Energies are from the Fermi level, and states are counted down to −12 eV, or −17 for Sc 3d and Al 3p. A shell may have gaps between its marks, so its centre is a mean and needn't be a level. Weight in a distant band can pull a mark far out, and the centre too.", "Densities of states are of both spins, and are converged to about 5%, except beside narrow peaks and in dips. Those at the Fermi level are averaged over about 0.1 eV, so beside a steep edge they take in its tail.", "The rest of the states lies in shells that aren't named, such as most elements' outer s, or in no orbital, as between the atoms. Most metals' empty p shells aren't projected on, so their neighbours' counts and shares take in part of that weight.", "The d shell of Sc is wide enough to take in part of the neighbours' states, so its weight in the filled states and at the Fermi level can be too high."], "values": {"filled_shells": {"Sc 3d": {"electrons_per_atom": 1.7, "centre_eV": -2.6, "lower_mark_eV": -4.9, "upper_mark_eV": -0.4}, "Pd 4d": {"electrons_per_atom": 9.3, "centre_eV": -3.51, "lower_mark_eV": -5.2, "upper_mark_eV": -1.8}, "Al 3p": {"electrons_per_atom": 2.2, "centre_eV": -4.27, "lower_mark_eV": -7.8, "upper_mark_eV": -0.7}}, "states_at_the_fermi_level_per_eV_per_atom": 0.23, "mean_states_per_eV_per_atom_in_ranges_from_the_fermi_level": {"−1.5 to 0 eV": 0.46, "−0.3 to 0 eV": 0.31, "0 to 0.3 eV": 0.21, "0 to 1.5 eV": 0.33}, "shares_at_the_fermi_level_percent": {"Pd 4d": 40, "Al 3p": 27, "Sc 3d": 13, "the rest": 20}, "states_at_the_fermi_level_per_eV_per_atom_of_its_element": {"Sc 3d": 0.24, "Pd 4d": 0.15, "Al 3p": 0.25}}, "structure": {"cell": {"a": 4.045, "c": 14.6}, "sites": [["Sc", "2a", 0, 0, 0], ["Pd", "2b", 0, 0, 0.5], ["Pd", "8g", 0, 0.5, 0.14], ["Al", "4e", 0, 0, 0.2532]], "relaxed_in": "r²SCAN", "starting_structure": "a calculated one, made by putting other elements into a structure from the Materials Project or the Crystallography Open Database and relaxing it with the learned potential PET-OMat"}, "ground_state": {"method": "r²SCAN", "program": "our DFT code", "energy_above_hull_meV_per_atom": 0, "magnetic_order": "none"}, "notes_on_the_results": {"notes": ["Within 1.5 eV of the Fermi level the density of states, per eV and atom and averaged over about 0.1 eV, is highest (1.02) at −1.45 eV. Within 1.5 eV of the Fermi level it is lowest (0.20) at +0.25 eV."]}, "run_times": {"this_property": ["Our DFT code, r²SCAN single point with density of states (8 atoms, 9×9×9 k-mesh, 17×17×17 k-mesh for the density of states): 14 s on 16 vCPUs (AMD EPYC)."]}}